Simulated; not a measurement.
{"material": "P-3m1 Ca(OH)₂(0001) on Fm-3m Ir(111)", "what": "A dielectric film's permittivity, and the inverse capacitance of its ideal interface, calculated in r²SCAN+rVV10", "check_against_measurements": "The interface capacitance from this method failed its check against measurements, so it is only an ideal, abrupt interface's and shouldn't be taken for a real device's. On six measured capacitors it did worse than guessing, being about 60 m²/F too low for two of amorphous Al₂O₃, for which sapphire stood in, and from 7 too low to 9 too high for the others. The permittivities were far better than guessing, but also missed the bars that were set beforehand: the static one through a few crystals with soft modes, and the electronic one narrowly.", "cell": {"method": "Both lattices are from r²SCAN+rVV10 in VASP, and the electrode is strained to fit the film. This is the pair's smallest fit, whose faces needn't be those that would grow. The learned potential PET-MAD, with D3's dispersion, relaxed 32 placings and chose the endings and how the two lie. r²SCAN+rVV10 in our DFT code then relaxed the stack to 0.01 eV/Å, within any symmetry that it nearly had, and with the electrode's last 3 Å held where that potential left it. The DFT runs have no spin. It wasn't searched for unstable modes, and nothing tests whether the two would react.", "film": {"bulk_lattice_lengths_A": [3.573, 3.573, 4.729], "atoms": 100, "thickness_between_outer_atoms_A": 23.2, "plane_at_the_interface_before_relaxing": "4 H"}, "electrode": {"bulk_lattice_lengths_A": [3.833, 3.833, 3.833], "atoms": 35, "thickness_between_outer_atoms_A": 8.8, "plane_at_the_interface_before_relaxing": "7 Ir", "strain_in_the_plane": "−0.4% and −0.4%"}, "shortest_distance_across": "2.48 Å, from the electrode's Ir to the film's H"}, "definitions": "The permittivity is along the film's normal. For a film of thickness t, 1/C per area is t/(ε ε₀) plus this one interface's inverse capacitance, and a capacitor's other interface adds its own. t counts from where the film would begin if all its atoms had the density of its middle, and each Å by which that plane is moved into the film adds 11.29/ε m²/F. A negative value only means that the film acts thinner than t. The added oxide thickness is the same quantity in Å of SiO₂. The electrode's imperfect screening is included. A small part of that, the Fermi level's rise within its bands, was worked out from its levels outside the program. Here t counts from 1.85 Å above the electrode's highest atom. Our DFT code's own output counts t from the input's dielectric_boundary, midway between the two sides, and lacks that small part, so it prints another value.", "with_relaxed_ions": {"method": "r²SCAN+rVV10, on 4×4 k-points with 0.15 eV of Gaussian smearing. A charged sheet over the film draws in 3×10¹² electrons per cm², and the values come from a straight line through the potential's change in the film. The ions relax in its field, at 0 K, with the film free along its normal and in shear but clamped in its plane. Constant forces cancel those that the first relaxation left.", "program": "Our DFT code (PAW, 500 eV)", "known_error": "The permittivity was a median of 4% from measurements at room temperature, on 39 crystals, but four of the five measured above 30 came out 18 to 110% too high. The inverse capacitance failed its check, and in trials on about 40 stacks a thicker film, a tighter relaxation or an electrode's finer k-mesh moved it by up to 0.8 m²/F, but for one that then fell into another structure.", "warnings": ["Some of these results are doubtful; see the notes after them."], "errors_from_the_lines_bend_and_any_leak_alone": {"permittivity": 0.009, "inverse_capacitance_m2_per_F": 0.07}, "static_permittivity": 4.31, "inverse_interface_capacitance_m2_per_F": -6.4, "added_oxide_thickness_A": -2.2, "notes_on_the_results": {"warnings": ["Relaxing the ions changes the inverse capacitance by 6 m²/F. So large a step can come from a soft shift of the whole film, which depends on this cell's own bonding."]}}, "with_frozen_ions": {"method": "r²SCAN+rVV10, on 4×4 k-points with 0.15 eV of Gaussian smearing. A charged sheet over the film draws in 3×10¹² electrons per cm², and the values come from a straight line through the potential's change in the film. The ions are frozen.", "program": "Our DFT code (PAW, 500 eV)", "known_error": "The permittivity was 5% too high on average, against 36 measured crystals. This inverse capacitance wasn't compared with measurements. A k-mesh twice as fine moved it by up to 0.3 m²/F on ten electrodes. VASP repeated it within 0.5 on five of the six stacks that had a value in both codes.", "errors_from_the_lines_bend_and_any_leak_alone": {"permittivity": 0.001, "inverse_capacitance_m2_per_F": 0.03}, "electronic_permittivity": 2.49, "inverse_interface_capacitance_m2_per_F": -0.7, "added_oxide_thickness_A": -0.3}, "bulk_crystal": {"method": "The dielectric response of the film's bulk crystal in r²SCAN+rVV10, along the film's normal, at 0 K and in a fixed cell", "program": "our DFT code", "known_error": "Against measurements, the electronic value was 5% too high on average (41 crystals). The static one was a median of 5% off (43), but up to 60% too high where a mode is soft, and over three times too high in rutile.", "warnings": ["Some of these results are doubtful; see the notes after them."], "pressure_at_this_lattice_GPa": 0.1, "static_permittivity": 4.34, "electronic_permittivity": 2.49, "notes_on_the_results": {"warnings": ["The static dielectric tensor may be off by 0.2% because a polar mode is soft. Rerun with .accuracy('high') and without any SCF tolerance, then compare the two tensors."]}}, "structure": {"about": "As relaxed above. The first 100 atoms are the film's.", "cell_in_the_plane_A": [[7.145, 0.0], [-3.573, 6.188]], "symbols": "H O Ca O H H O Ca O H H O Ca O H H O Ca O H H O Ca O H H O Ca O H H O Ca O H H O Ca O H H O Ca O H H O Ca O H H O Ca O H H O Ca O H H O Ca O H H O Ca O H H O Ca O H H O Ca O H H O Ca O H H O Ca O H H O Ca O H H O Ca O H Ir Ir Ir Ir Ir Ir Ir Ir Ir Ir Ir Ir Ir Ir Ir Ir Ir Ir Ir Ir Ir Ir Ir Ir Ir Ir Ir Ir Ir Ir Ir Ir Ir Ir Ir", "positions_A": "1.79 1.03 40.13; 1.79 1.03 39.17; -3.57 6.19 38.04; 0.00 2.06 36.90; 0.00 2.06 35.93; 1.79 1.03 35.38; 1.79 1.03 34.42; 0.00 0.00 33.28; 0.00 2.06 32.13; 0.00 2.06 31.17; 1.79 1.03 30.63; 1.79 1.03 29.66; 0.00 0.00 28.52; 0.00 2.06 27.38; 0.01 2.06 26.41; 1.79 1.02 25.87; 1.79 1.03 24.91; 0.00 0.00 23.77; 0.00 2.06 22.62; 0.02 2.08 21.66; 1.68 0.94 21.09; 1.74 1.00 20.13; 0.00 0.00 18.84; 0.00 2.12 17.87; 0.14 2.43 16.96; 0.00 4.12 40.13; 0.00 4.12 39.17; -1.78 3.09 38.04; -1.78 5.15 36.90; -1.78 5.15 35.93; 0.00 4.12 35.38; 0.00 4.12 34.42; -1.78 3.09 33.28; -1.78 5.15 32.13; -1.78 5.16 31.17; 0.00 4.12 30.63; 0.00 4.12 29.66; -1.78 3.09 28.52; -1.78 5.15 27.38; -1.79 5.15 26.41; 0.00 4.12 25.87; 0.00 4.12 24.91; -1.79 3.09 23.77; -1.78 5.16 22.62; -1.77 5.13 21.66; 0.00 4.12 21.18; 0.00 4.12 20.22; -1.78 3.09 19.07; -1.73 5.13 17.87; -1.53 4.85 16.96; 5.36 1.03 40.13; 5.36 1.03 39.17; 0.00 6.19 38.04; 3.58 2.06 36.90; 3.58 2.06 35.93; 5.36 1.03 35.38; 5.36 1.03 34.42; 3.58 0.00 33.28; 3.58 2.06 32.13; 3.58 2.06 31.17; 5.36 1.03 30.63; 5.36 1.03 29.66; 3.58 0.00 28.52; 3.58 2.06 27.38; 3.58 2.06 26.41; 5.37 1.03 25.87; 5.36 1.03 24.91; 3.58 0.00 23.77; 3.58 2.06 22.63; 3.58 2.06 21.67; 5.49 0.97 21.09; 5.41 1.00 20.13; 3.58 0.00 19.07; 3.58 2.06 17.96; 3.58 2.06 17.00; 3.58 4.12 40.13; 3.58 4.12 39.17; 1.79 3.09 38.04; 1.79 5.15 36.90; 1.79 5.15 35.93; 3.58 4.12 35.38; 3.58 4.12 34.42; 1.79 3.09 33.28; 1.79 5.15 32.13; 1.79 5.15 31.17; 3.58 4.12 30.63; 3.57 4.12 29.66; 1.79 3.09 28.52; 1.79 5.15 27.38; 1.79 5.16 26.41; 3.57 4.13 25.87; 3.58 4.12 24.91; 1.79 3.09 23.77; 1.79 5.15 22.62; 1.76 5.16 21.66; 3.56 4.26 21.09; 3.57 4.18 20.13; 1.79 3.09 19.07; 1.74 5.12 17.87; 1.40 5.09 16.96; 3.07 3.53 6.00; 2.55 5.01 8.17; 1.53 3.83 10.38; 3.06 3.53 12.59; 2.56 5.00 14.78; 0.51 2.65 6.00; 0.00 4.12 8.17; -1.02 2.94 10.38; 0.51 2.65 12.59; 0.00 4.12 14.77; 2.55 0.88 6.00; 2.04 2.35 8.17; 1.02 1.18 10.39; 2.55 0.88 12.59; 2.04 2.36 14.77; 5.11 1.77 6.00; 4.60 3.24 8.17; 3.58 2.06 10.39; 5.11 1.77 12.59; 4.60 3.24 14.77; -3.57 6.19 6.00; -0.51 1.47 8.17; 5.62 0.29 10.39; -3.57 6.19 12.60; -0.51 1.47 14.78; -1.53 4.42 6.00; -2.04 5.89 8.17; 4.08 4.71 10.39; -1.53 4.42 12.59; -2.04 5.90 14.78; 1.02 5.30 6.00; 4.09 0.59 8.17; -0.51 5.60 10.38; 1.02 5.30 12.59; 4.09 0.59 14.77"}, "run_times": ["structure search with the learned potential PET-MAD and D3 (135 atoms): 401 s on 16 vCPUs (AMD EPYC).", "r²SCAN+rVV10 relaxation of the stack in our DFT code (135 atoms): 172 s on 16 vCPUs (AMD EPYC).", "r²SCAN+rVV10 gating of the stack with frozen ions in our DFT code (135 atoms): 234 s on 16 vCPUs (AMD EPYC).", "r²SCAN+rVV10 gating of the stack with relaxed ions in our DFT code (135 atoms): 905 s on 16 vCPUs (AMD EPYC).", "r²SCAN+rVV10 dielectric response of the bulk crystal in our DFT code (5 atoms): 19 s on 16 vCPUs (AMD EPYC)."]}